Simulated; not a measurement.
{"material": "amorphous SiO₂/largely crystalline HfO₂ with an oxide layer of 75% B and 25% Hg", "family": "dipole layers between amorphous silica and largely crystalline hafnia", "design": {"dopant": "Hg", "codopant": "B", "share": 75}, "added_cations_1e14_per_cm2": {"B": 5.44, "Hg": 1.81}, "method": "Learned potentials made this structure. NEP89 quenched the two films, and PET-MAD relaxed them, and then, with every mass set to 25 u, melted the middle of the stack at 5000 K, held it at 3200 K for 4.5 ps, cooled it to 1400 K in 9 ps and then to 100 K, and relaxed it. r²SCAN at 500 eV (PAW, Γ point, dipole correction) then relaxed it for up to 12 steps, towards 0.12 eV/Å. Atoms tagged 0 stayed where the potentials put them, and those tagged 2 moved as one body. The undoped stacks' and crystalline oxides' values were calculated beforehand in the DFT code, with the same PAW files. A threshold shift is the vacuum step of a blank, which is the same stack with a layer of HfO₂, less this stack's.", "check_against_measurements": "This method missed its check: for six elements, differences between mean shifts were 0.32 V off, where 0.25 was allowed and predicting no change gives 0.44. That supports a large change's direction, and not its size. The other quantities are unchecked. No measured shift was compared for B. No measured shift was compared for Hg.", "limits": "There is no silicon channel, gate metal or fixed charge, and the layer was put at the interface by hand. The potentials have no explicit long-range electrostatics. PET-MAD's energies favour large dipoles more than r²SCAN's do, so it probably exaggerates differences between layers. The slab's free faces can set its gap. The melt's height is fixed by an assumed volume for each oxide, which the added thickness mostly repeats.", "note": "This is one small glass. Its step scatters from glass to glass by 0.6 to 1.2 V, depending on the layer, so only the mean of many is a prediction. A state's shares are as the DFT code divides it among the atoms, and another division would give other shares.", "zero_of_the_shifts": "The blank only adds HfO₂ to HfO₂, which should shift nothing, yet its vacuum step lies 0.26 ± 0.05 V from that of the stack with no layer, for an unknown cause. So the zero of these shifts is unsure by about that much, and those from the blank were mostly more negative than the measured ones.", "threshold_shift_of_all_cells_V": {"mean": -0.563, "standard_error": 0.1, "cells": 96, "mean_from_the_stack_with_no_layer": -0.303}, "r2SCAN": {"vacuum_step_hafnia_less_silica_eV": -1.825, "slab_gap_eV": 1.642, "highest_filled_state_shares": {"O": 0.94, "Si": 0.04, "Hf": 0.0, "B": 0.0, "Hg": 0.02}, "lowest_empty_state_shares": {"O": 0.43, "Si": 0.0, "Hf": 0.04, "B": 0.01, "Hg": 0.52}, "threshold_shift_V": 0.859, "largest_force_left_eV_per_angstrom": 0.19, "dopants": {"B": {"effective_coordination_number": 3.01, "oxygen_bond_angstrom": 1.378, "share_of_its_oxygens_on_Si": 0.44, "share_of_its_oxygens_on_Hf": 0.44}, "Hg": {"effective_coordination_number": 3.2, "oxygen_bond_angstrom": 2.18, "share_of_its_oxygens_on_Si": 0.29, "share_of_its_oxygens_on_Hf": 0.71}}, "Si_O_Si_bridges": 44, "oxygens_on_one_Si": 9, "O_O_bonds": 0}, "HSE06_on_that_structure": {"vacuum_step_hafnia_less_silica_eV": -1.942, "slab_gap_eV": 2.69}, "structure_from_the_learned_potentials": {"cell_angstrom": [10.5, 10.5, 29.0], "elements": "O Si Si Si O O O Si O O O O O O O Si O O Si Si O O Si O O Si O O Si O Si O Si O Si O O O Si O O O O O Si Si O O O Si O O O O Si O O Si O O O O O Si O Si O Si Si Si O O O O Hf O O O Hf Hf O Hf O Hf Hf O O Hf O O O O Hf O O O O Hf Hf O O O Hf O O Hf O O O O Hf O Hf Hf O O Hf Hf Hf O O O O O O O O O Hf O O Hf Hf Hf Hf O O O O Hf O O O O O B O O O B O B O O B O B O B Hg O O Hg", "tags": "0001010110010101001110110111000101111000000100001001010101111010110001011212121111122222121211121222222211212221121212112122121111212212112221111111111111111111111", "positions_angstrom": [[7.743, 0.365, 5.728], [9.655, 6.299, 8.346], [7.18, 1.645, 6.603], [8.372, 6.533, 11.095], [1.966, 5.513, 5.93], [2.672, 4.138, 9.744], [10.245, 7.582, 7.561], [1.923, 9.116, 10.461], [1.303, 10.497, 11.031], [6.762, 8.245, 5.533], [7.498, 1.3, 8.181], [9.148, 1.187, 13.186], [8.402, 5.485, 7.696], [5.43, 9.344, 12.1], [0.429, 5.288, 8.268], [8.844, 10.297, 13.979], [3.124, 0.401, 6.954], [3.268, 7.054, 7.692], [0.65, 8.11, 14.51], [1.974, 4.133, 11.28], [5.759, 4.361, 11.498], [9.973, 4.476, 5.976], [4.649, 5.542, 11.369], [4.775, 6.781, 12.397], [5.882, 6.712, 7.521], [0.573, 6.856, 11.799], [7.193, 7.599, 11.292], [7.237, 10.039, 10.292], [1.796, 0.036, 7.824], [5.55, 1.588, 6.403], [4.544, 6.226, 8.279], [0.815, 7.962, 10.632], [3.195, 3.532, 8.37], [9.095, 6.856, 9.706], [8.99, 2.201, 11.933], [9.776, 3.532, 12.346], [7.943, 4.99, 11.024], [1.057, 1.199, 8.718], [6.973, 10.341, 8.73], [4.412, 6.795, 5.394], [4.245, 4.676, 7.896], [9.366, 8.758, 5.542], [4.045, 2.17, 8.479], [3.382, 4.717, 11.96], [7.913, 9.271, 6.122], [8.308, 4.665, 6.299], [7.144, 5.593, 5.495], [2.264, 9.379, 8.87], [1.501, 2.559, 11.068], [2.872, 6.86, 6.114], [5.365, 10.351, 8.372], [4.669, 6.255, 9.893], [7.734, 9.245, 7.771], [3.15, 8.647, 11.387], [6.051, 6.814, 5.909], [9.668, 1.537, 10.606], [7.751, 3.126, 6.273], [6.952, 9.166, 11.659], [10.073, 9.254, 14.114], [3.917, 8.544, 14.073], [1.261, 7.353, 13.178], [1.903, 3.441, 7.358], [9.496, 6.769, 12.224], [0.908, 4.65, 6.836], [1.008, 5.46, 11.143], [4.255, 8.316, 12.53], [0.64, 10.018, 6.853], [0.274, 8.526, 6.362], [4.538, 0.976, 7.521], [0.766, 1.355, 10.329], [1.712, 7.989, 5.724], [7.82, 9.572, 12.941], [8.344, 0.191, 15.475], [2.226, 5.806, 21.785], [10.211, 2.432, 19.344], [10.199, 2.31, 21.578], [8.969, 7.365, 19.306], [2.227, 9.306, 21.788], [4.762, 2.235, 19.389], [4.876, 5.755, 19.492], [1.439, 3.932, 13.064], [10.13, 5.672, 19.426], [8.425, 9.613, 18.287], [3.692, 9.305, 23.185], [6.357, 0.562, 22.083], [7.472, 2.313, 21.786], [4.944, 5.811, 21.601], [6.357, 7.56, 22.084], [0.669, 2.974, 17.711], [4.987, 0.559, 23.558], [2.038, 4.517, 16.067], [7.802, 4.062, 23.602], [7.5, 0.588, 17.223], [6.147, 3.916, 19.919], [0.988, 4.066, 19.948], [7.469, 9.311, 21.788], [1.858, 8.9, 15.232], [3.692, 2.304, 23.185], [8.949, 2.31, 23.166], [10.241, 7.56, 23.533], [7.801, 0.563, 23.601], [10.198, 5.809, 21.578], [3.691, 5.805, 23.183], [4.944, 9.31, 21.602], [0.929, 7.555, 19.943], [10.172, 9.198, 19.384], [2.544, 7.554, 23.602], [0.369, 0.564, 19.874], [2.544, 4.055, 23.601], [4.988, 7.556, 23.558], [1.112, 0.555, 22.066], [6.941, 4.537, 16.275], [2.112, 7.642, 17.934], [1.112, 4.055, 22.063], [3.592, 0.53, 19.541], [2.544, 0.555, 23.606], [7.514, 3.927, 18.241], [8.949, 5.809, 23.166], [2.378, 3.957, 18.016], [3.673, 4.13, 19.684], [10.242, 4.057, 23.534], [7.349, 6.963, 16.375], [10.24, 0.56, 23.534], [4.988, 4.059, 23.56], [6.132, 7.747, 19.952], [4.945, 2.312, 21.602], [6.126, 0.552, 19.96], [0.88, 9.111, 17.87], [4.764, 9.513, 19.58], [3.674, 7.72, 19.174], [2.227, 2.304, 21.788], [7.336, 7.73, 18.222], [1.112, 7.556, 22.064], [8.948, 9.309, 23.166], [0.124, 5.072, 16.141], [7.471, 5.81, 21.786], [9.221, 5.091, 17.617], [8.893, 4.024, 19.803], [7.802, 7.56, 23.6], [6.357, 4.061, 22.084], [10.197, 9.31, 21.578], [3.604, 2.469, 17.73], [0.095, 6.945, 15.495], [8.664, 2.042, 18.057], [5.76, 0.393, 16.009], [5.1, 9.88, 16.571], [6.231, 2.276, 17.819], [6.593, 5.821, 18.494], [3.868, 9.401, 16.346], [4.164, 6.256, 16.406], [3.183, 7.176, 16.119], [7.06, 4.017, 11.383], [5.273, 6.14, 15.657], [7.468, 2.722, 11.602], [6.583, 5.841, 16.11], [10.108, 3.963, 14.626], [0.112, 3.786, 13.391], [1.142, 5.895, 18.007], [3.231, 8.605, 15.29], [5.036, 2.724, 15.852], [3.969, 5.562, 17.6], [5.844, 9.345, 17.714], [3.268, 3.664, 14.269]]}, "structure_after_r2SCAN": {"cell_angstrom": [10.5, 10.5, 29.0], "elements": "O Si Si Si O O O Si O O O O O O O Si O O Si Si O O Si O O Si O O Si O Si O Si O Si O O O Si O O O O O Si Si O O O Si O O O O Si O O Si O O O O O Si O Si O Si Si Si O O O O Hf O O O Hf Hf O Hf O Hf Hf O O Hf O O O O Hf O O O O Hf Hf O O O Hf O O Hf O O O O Hf O Hf Hf O O Hf Hf Hf O O O O O O O O O Hf O O Hf Hf Hf Hf O O O O Hf O O O O O B O O O B O B O O B O B O B Hg O O Hg", "tags": "0001010110010101001110110111000101111000000100001001010101111010110001011212121111122222121211121222222211212221121212112122121111212212112221111111111111111111111", "positions_angstrom": [[7.743, 0.365, 5.728], [9.655, 6.299, 8.346], [7.18, 1.645, 6.603], [8.382, 6.512, 11.069], [1.966, 5.513, 5.93], [2.766, 4.14, 9.786], [10.245, 7.582, 7.561], [1.856, 9.2, 10.446], [1.318, 10.605, 11.041], [6.762, 8.245, 5.533], [7.498, 1.3, 8.181], [9.085, 1.225, 13.085], [8.402, 5.485, 7.696], [5.402, 9.365, 11.823], [0.429, 5.288, 8.268], [8.797, 10.359, 13.906], [3.124, 0.401, 6.954], [3.268, 7.054, 7.692], [0.718, 8.305, 14.403], [1.91, 4.198, 11.22], [5.783, 4.479, 11.68], [9.973, 4.476, 5.976], [4.678, 5.617, 11.377], [4.665, 6.848, 12.422], [5.882, 6.712, 7.521], [0.561, 6.942, 11.746], [7.224, 7.585, 11.345], [7.335, 10.039, 10.273], [1.796, 0.036, 7.824], [5.55, 1.588, 6.403], [4.544, 6.226, 8.279], [0.658, 8.142, 10.663], [3.195, 3.532, 8.37], [9.11, 6.882, 9.704], [8.915, 2.238, 11.843], [9.628, 3.592, 12.316], [7.895, 4.994, 10.881], [1.057, 1.199, 8.718], [6.973, 10.341, 8.73], [4.412, 6.795, 5.394], [4.245, 4.676, 7.896], [9.366, 8.758, 5.542], [4.045, 2.17, 8.479], [3.407, 4.709, 11.981], [7.913, 9.271, 6.122], [8.308, 4.665, 6.299], [7.144, 5.593, 5.495], [2.264, 9.379, 8.87], [1.359, 2.673, 10.987], [2.872, 6.86, 6.114], [5.365, 10.351, 8.372], [4.695, 6.27, 9.903], [7.734, 9.245, 7.771], [3.063, 8.652, 11.346], [6.051, 6.814, 5.909], [9.602, 1.572, 10.53], [7.751, 3.126, 6.273], [6.972, 9.171, 11.607], [10.046, 9.333, 13.98], [4.022, 8.83, 13.943], [1.285, 7.407, 13.132], [1.903, 3.441, 7.358], [9.521, 6.649, 12.208], [0.908, 4.65, 6.836], [1.152, 5.646, 11.002], [4.238, 8.432, 12.418], [0.64, 10.018, 6.853], [0.274, 8.526, 6.362], [4.538, 0.976, 7.521], [0.708, 1.403, 10.291], [1.712, 7.989, 5.724], [7.692, 9.612, 12.976], [8.343, 0.3, 15.406], [2.417, 6.168, 21.553], [10.383, 2.788, 19.101], [10.39, 2.673, 21.347], [9.11, 7.696, 19.028], [2.418, 9.669, 21.556], [4.949, 2.579, 19.204], [5.07, 6.138, 19.296], [1.318, 4.106, 12.909], [10.28, 6.045, 19.231], [8.502, 9.968, 18.157], [3.884, 9.668, 22.954], [6.548, 0.925, 21.852], [7.663, 2.676, 21.554], [5.135, 6.174, 21.369], [6.548, 7.923, 21.852], [0.786, 3.5, 17.431], [5.178, 0.922, 23.326], [2.302, 4.863, 15.848], [7.994, 4.425, 23.37], [7.572, 0.944, 17.11], [6.333, 4.33, 19.728], [1.183, 4.397, 19.709], [7.66, 9.674, 21.557], [1.911, 9.224, 14.976], [3.883, 2.667, 22.954], [9.14, 2.673, 22.934], [10.432, 7.923, 23.301], [7.992, 0.926, 23.369], [10.389, 6.172, 21.346], [3.882, 6.168, 22.951], [5.135, 9.673, 21.37], [1.061, 7.901, 19.701], [10.269, 9.582, 19.173], [2.735, 7.917, 23.37], [0.525, 0.936, 19.616], [2.736, 4.418, 23.369], [5.179, 7.919, 23.327], [1.304, 0.918, 21.834], [6.939, 4.833, 15.949], [2.19, 8.012, 17.828], [1.303, 4.418, 21.832], [3.791, 0.91, 19.237], [2.735, 0.918, 23.374], [7.683, 4.289, 18.112], [9.14, 6.172, 22.934], [2.559, 4.38, 17.916], [3.857, 4.453, 19.506], [10.434, 4.42, 23.302], [7.428, 7.255, 16.092], [10.431, 0.923, 23.302], [5.179, 4.422, 23.328], [6.309, 8.092, 19.671], [5.136, 2.675, 21.371], [6.324, 0.904, 19.694], [0.977, 9.481, 17.665], [4.941, 9.862, 19.345], [3.808, 8.118, 19.004], [2.418, 2.667, 21.556], [7.487, 8.08, 17.934], [1.303, 7.919, 21.832], [9.139, 9.672, 22.934], [0.234, 5.275, 16.034], [7.662, 6.173, 21.555], [9.292, 5.466, 17.412], [9.074, 4.37, 19.609], [7.993, 7.922, 23.368], [6.548, 4.424, 21.852], [10.388, 9.673, 21.347], [3.814, 2.922, 17.407], [0.264, 7.187, 15.483], [8.844, 2.382, 17.838], [5.77, 0.972, 15.906], [5.147, 10.363, 16.338], [6.417, 2.687, 17.726], [6.711, 6.16, 18.198], [3.917, 9.892, 16.084], [4.237, 6.675, 16.276], [3.276, 7.603, 16.029], [7.037, 4.06, 11.36], [5.294, 6.487, 15.458], [7.386, 2.747, 11.531], [6.619, 6.185, 15.843], [10.109, 4.228, 14.534], [0.014, 3.954, 13.272], [1.308, 6.193, 17.814], [3.29, 9.012, 15.107], [5.228, 3.406, 15.81], [4.077, 5.958, 17.459], [5.947, 9.716, 17.412], [3.158, 4.766, 14.049]]}, "run_times": ["melt and quench of 2 cells with the learned potential PET-MAD, 64 runs (163 atoms): 2,008 to 6,392 s each on 4 vCPUs (AMD EPYC, Intel Xeon).", "r²SCAN relaxation, 120 runs (163 atoms): 135 to 1,587 s each on 16 vCPUs (AMD EPYC, Intel Xeon).", "HSE06 single point, 3 runs (163 atoms): 745 to 1,022 s each on 16 vCPUs (Intel Xeon)."]}